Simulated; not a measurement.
{"formula": "BaAu2GeTe4", "space_group": "I222", "property": "Seebeck coefficient against doping and temperature", "of": {"carriers": "electrons"}, "method": {"name": "Boltzmann equation at a constant relaxation time, on HSE06's bands with spin–orbit coupling, as our own script fitted them to its levels and r²SCAN's", "program": "The DFT code and BoltzTraP2 26.3.1", "known_error": "In our tests on five undoped semimetals at 300 K, it had the wrong sign in two, and missed the measured coefficients by 8 to 79 μV/K, while it gave another, Fe₂VAl, a false gap of about 1 eV. In later tests with the DFT code on ScAs and WSi₂, whose bands overlap by over 1 eV, it had the right signs, and missed their small coefficients by up to 7 μV/K. Our only test on a doped crystal whose bands overlap by over 0.1 eV in r²SCAN was Cu₃SbSe₄, which is really a semiconductor, and there it missed measured coefficients by up to 370 μV/K."}, "notes": ["BoltzTraP2 interpolated the bands from 181 k-points that symmetry leaves distinct, and misses further points near the edges by about 1 meV.", "Each mass is that of one parabolic band with as many electrons and the same conductivity or Seebeck coefficient. Those are of the electrons alone, and count the undoped crystal's own among them.", "The values without an axis are for grains of all orientations side by side.", "While one sign of carrier conducts, the coefficient depends on how the relaxation time changes with energy, and not on its length. The second set of values has scattering in proportion to the density of states, which in doped crystals missed measurements by more, nearly always falling short, and sometimes had the wrong sign.", "Doping only moves the Fermi level in the static crystal's bands, which is crude at 10²¹ per cm³. Phonon drag and polarons are left out, and whether the crystal can be so doped or so heated isn't calculated."], "caution": "Some of these results are doubtful; see the notes after them.", "structure": {"cell": {"a": 7.24, "b": 8.276, "c": 8.766}, "sites": [["Ba", "2a", 0, 0, 0], ["Au", "4j", 0, 0.5, 0.167], ["Ge", "2c", 0, 0, 0.5], ["Te", "8k", 0.2067, 0.1847, 0.6704]], "relaxed_in": "r²SCAN+rVV10", "starting_structure": "a calculated one from the Alexandria database"}, "values": {"net_doping_per_cm3": [1e+18, 1e+19, 1e+20, 1e+21], "seebeck_coefficient_microvolt_per_K": {"300 K": [-94, -177, -42, null], "600 K": [4, -101, -85, null], "900 K": [7, -38, -116, null]}, "seebeck_coefficient_with_scattering_by_density_of_states_microvolt_per_K": {"300 K": [-151, -152, -17, null], "600 K": [-43, -109, -45, null], "900 K": [-29, -56, -64, null]}, "seebeck_coefficient_by_axis_microvolt_per_K": {"a": {"300 K": [-209, -181, -44, null], "600 K": [-132, -178, -88, null], "900 K": [-112, -139, -124, null]}, "b": {"300 K": [15, -166, -41, null], "600 K": [105, -17, -83, null], "900 K": [97, 53, -105, null]}, "c": {"300 K": [-115, -182, -41, null], "600 K": [-19, -116, -84, null], "900 K": [-16, -58, -115, null]}}, "conductivity_over_relaxation_time_1e18_per_ohm_m_s": {"300 K": [0.19, 0.81, 7.6, null], "600 K": [1.2, 1.4, 7.3, null], "900 K": [2.6, 2.7, 7.0, null]}, "conductivity_over_relaxation_time_by_axis_1e18_per_ohm_m_s": {"a": {"300 K": [0.16, 0.84, 8.3, null], "600 K": [0.86, 1.2, 7.9, null], "900 K": [1.9, 2.2, 7.6, null]}, "b": {"300 K": [0.21, 0.72, 6.3, null], "600 K": [1.4, 1.4, 6.0, null], "900 K": [3.2, 3.1, 5.9, null]}, "c": {"300 K": [0.19, 0.88, 8.2, null], "600 K": [1.2, 1.4, 7.8, null], "900 K": [2.6, 2.7, 7.5, null]}}, "undoped_seebeck_coefficient_microvolt_per_K": {"300 K": 35, "600 K": 19, "900 K": 12}, "undoped_seebeck_coefficient_with_scattering_by_density_of_states_microvolt_per_K": {"300 K": -62, "600 K": -32, "900 K": -25}, "undoped_seebeck_coefficient_by_axis_microvolt_per_K": {"a": {"300 K": -127, "600 K": -123, "900 K": -109}, "b": {"300 K": 150, "600 K": 118, "900 K": 101}, "c": {"300 K": 13, "600 K": -5, "900 K": -11}}, "undoped_conductivity_over_relaxation_time_1e18_per_ohm_m_s": {"300 K": 0.17, "600 K": 1.2, "900 K": 2.6}, "undoped_conductivity_over_relaxation_time_by_axis_1e18_per_ohm_m_s": {"a": {"300 K": 0.13, "600 K": 0.84, "900 K": 1.9}, "b": {"300 K": 0.22, "600 K": 1.5, "900 K": 3.3}, "c": {"300 K": 0.18, "600 K": 1.2, "900 K": 2.6}}, "undoped_carriers_of_each_sign_per_cm3": {"300 K": 1.1e+18, "600 K": 7.3e+18, "900 K": 1.8e+19}, "fermi_level_above_the_conduction_band_bottom_eV": {"300 K": [-0.03, 0.03, 0.21, null], "600 K": [-0.03, 0.0, 0.2, null], "900 K": [-0.03, 0.0, 0.18, null]}, "conductivity_mass_in_electron_masses": {"300 K": [0.36, 0.35, 0.37, null], "600 K": [0.36, 0.36, 0.39, null], "900 K": [0.38, 0.38, 0.41, null]}, "seebeck_mass_in_electron_masses": {"300 K": [0.39, 0.39, 0.3, null], "600 K": [0.35, 0.35, 0.33, null], "900 K": [0.34, 0.34, 0.34, null]}, "highest_power_factor_over_relaxation_time_1e10_W_per_m_K2_s": {"300 K": 2.8, "600 K": 5.8, "900 K": 11}, "doping_at_that_power_factor_per_cm3": {"300 K": 2e+19, "600 K": 5e+19, "900 K": 5e+20}, "seebeck_coefficient_at_that_power_factor_microvolt_per_K": {"300 K": -138, "600 K": -117, "900 K": -67}, "with_a_coefficient_of_at_least_100_microvolt_per_K": {"highest_power_factor_over_relaxation_time_1e10_W_per_m_K2_s": {"900 K": 9.9}, "doping_at_that_power_factor_per_cm3": {"900 K": 2e+20}, "seebeck_coefficient_at_that_power_factor_microvolt_per_K": {"900 K": -100}}, "gap_of_these_bands_eV": 0.11}, "ground_state": {"method": "r²SCAN+rVV10", "program": "dft", "energy_above_hull_meV_per_atom": 44, "magnetic_order": "none"}, "notes_on_the_results": {"notes": ["The bands are r²SCAN's, corrected by a fit to HSE06's own levels at 60 k-points. Near the edges the fit misses a point that is left out of it by about 23 meV, on average.", "The bands have a gap of 0.11 eV, against an overlap of 0.10 eV in r²SCAN with spin–orbit coupling. A narrow gap or an overlap can change much with the method, and these results with it. HSE06 was made self-consistent on a thin k-mesh, which can widen a narrow gap by about 0.05 eV.", "Within 0.3 eV of their bottom, the conduction bands have minima at the zone-boundary point k = (0, 0, 1) (one valley). Here k is in the reciprocal axes of the conventional cell. Near the valence band's top the fit misses one of HSE06's own levels by 60 meV. Valleys with a barrier of under 15 meV between them count as one.", "If the real crystal has a gap, even HSE06 may leave it too narrow or closed, since the structure was relaxed without one, which can move the bonds that set it.", "The undoped crystal's own electrons and holes change the coefficient by 10 μV/K or more up to 10¹⁸ per cm³ at 300 K, up to 10¹⁹ at 600 K and up to 10²⁰ at 900 K, and the second set's often at heavier doping and lower temperature too. Those values, of which some even have their sign reversed, hang on the gap, and on giving electrons and holes the same relaxation time.", "The undoped values hang on the gap, and the coefficient above all on the assumption that electrons and holes have the same relaxation time. At 300, 600 and 900 K the two sets disagree even in its sign, so the bands alone don't settle it.", "A null Seebeck coefficient at one doping is where the Fermi level would lie over 0.5 eV beyond the gap, which wasn't calculated.", "The highest power factor is sought among the dopings of 10¹⁷ to 10²¹ per cm³ that give the coefficient the carriers' own sign, and leave the Fermi level within 0.5 eV of the gap. At 900 K it is still rising at one of those limits. At 900 K its coefficient is under 100 μV/K in size, so the carriers' own conduction of heat would leave a poor thermoelectric.", "The remaining notes are on the crystal's structure and ground state.", "The ground state's bands, in r²SCAN+rVV10, touch or overlap only slightly, and that functional can close a real gap."]}, "run_times": {"this_property": ["r²SCAN single point, 3 runs (8 atoms): from 10 s (45 k-points) to 28 s (7×7×7 k-mesh) on 4 vCPUs (AMD EPYC), summing to 52 s.", "r²SCAN single point with band energies, 2 runs (8 atoms, 192 k-points): 18 s (bands at 136 k-points) and 37 s (bands at 478 k-points) on 16 vCPUs (AMD EPYC).", "r²SCAN single point with band energies, 2 runs (8 atoms, 192 k-points, bands at 22 k-points): 25 to 26 s each on 4 vCPUs (AMD EPYC).", "r²SCAN+SOC single point with band energies, 6 runs (8 atoms, 6×6×6 k-mesh): from 19 s (bands at 6 k-points) to 60 s (bands at 71 k-points) on 16 vCPUs (AMD EPYC), summing to 4.6 min.", "Gaussian-process model of a hybrid's correction to the bands, 5 runs: 1 to 2 s each on 4 vCPUs (AMD EPYC), summing to 6 s.", "HSE06+SOC single point with band energies, 4 runs (8 atoms, 16 k-points, light settings): from 2.1 min (bands at 12 k-points) to 3.7 min (bands at 18 k-points) on 16 vCPUs (AMD EPYC), summing to 10 min.", "BoltzTraP2, band interpolation and Boltzmann transport (8 atoms, 6 bands, 181 irreducible k-points): 9 s on 4 vCPUs (AMD EPYC).", "BoltzTraP2, band interpolation and search for valleys (8 atoms, 6 bands, 181 irreducible k-points): 9 s on 4 vCPUs (AMD EPYC).", "Together these used 4.4 vCPU-hours."]}}